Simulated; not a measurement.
{"title": "Diffusion of Ca through HfB₂, by Hf vacancies", "series": ["Ca in conducting borides, oxides and phosphides, on a metal's site", "Guests in HfB₂, on the Hf site"], "method": "Plane-wave PAW DFT in our DFT code, in a neutral periodic cell of the ideal crystal, of fixed size, at 0 K, with no zero-point energy or spin–orbit coupling. The learned potential PET-OMat-S 1.0 proposed starting structures, and gives none of the values. r²SCAN relaxed them with quicker settings: a 2×2×2 k-mesh, a smearing of 0.2 eV, coarser grids, larger cores for a host's late metals, and plane waves that fade out around 390 eV. r²SCAN's energies are single points at those structures, on a 5×5×5 mesh (interpolated from a coarser one) with that cutoff at 390 eV and a search for lower electronic and magnetic states, and are extrapolated from a smearing of 0.1 eV to none. PBEsol, RPBE and optB86b-vdW gave single points on the coarse mesh, with spin only where r²SCAN has moments and with those structures stretched to each one's own lattice, and take r²SCAN's correction for the mesh.", "search": "The potential found 13 forms and tried 91 paths between them. r²SCAN then made 25 relaxations, screened the saddles that could matter by single points, and made 14 climbing-image elastic bands, from bent starts. No saddle's vibrations were calculated. The search allows one vacancy, within 5.7 Å of the guest, and at most one host atom on a wrong site, so it leaves out clusters of vacancies. This is diffusion through the perfect lattice, while in a real film grain boundaries are often much faster.", "definitions": "The migration barrier is the highest saddle of the lowest path found on which the guest can travel without end, over the defect's lowest form. The pair has to travel as a whole, so the vacancy must also get round the guest, or leave it and come back. A binding energy is positive where the two attract. The activation energies are the highest saddle over the lone guest on its site, with and without the cost of making the vacancy, and hold at low temperature while few guests are paired. But where a vacancy costs less than the binding energy, most guests on these sites are paired in equilibrium, so the one with equilibrium vacancies counts from the pair, and equals the migration barrier. Clusters aren't allowed for. A guest that prefers another sort of site has to pay that difference too. A removed host atom goes to a reservoir at either of two limits. Each is where the host meets that pure element (hexagonal close-packed Hf; α-rhombohedral B) or, if that comes first, where the other element's vacancies cost nothing. Each method has its own limits, which are named as in r²SCAN. These are outer bounds, which ignore antisites, the host's other compounds and any that the guest would form. A relaxation volume is by how much the defect would swell the crystal at a fixed shape (which the bulk modulus also assumes), and directions are on the conventional cell's three axes.", "known_errors": "Against measurements, the main method's activation energies with equilibrium vacancies, taken at a pure element's chemical potential or midway between the two and not at these records' narrower limits, were 51% off on average (2.25 eV, and at worst 101% too high, for Mo in MoSi₂) for 10 cases in TiC, ZrC, NbC, NiAl, MoSi₂, TiSi₂, CoSi₂ and TiN, and 9 were too high. That misses our mark for the values. The other functionals erred alike. The cell's size and the search's limits explain a part. The rest, which wasn't tested, is probably that real samples are off stoichiometry, and diffuse by clusters of defects or along boundaries. So diffusion in a real film may be many decades faster. The barrier wasn't checked apart from the other terms. In tests, a final mesh 1.6 times as dense moved 9 barriers by 0.01 eV on average (0.4% of their size, and 0.03 eV at most), and 21 vacancies' formation energies by 0.03 eV on average (1.4% of their size, and 0.13 eV at most). Cells of twice the size moved 14 barriers by 0.09 eV on average (3.0% of their size, and 0.39 eV at most), and 12 vacancies' formation energies by 0.07 eV on average (2.3% of their size, and 0.29 eV at most). VASP in our DFT code's place moved 7 barriers by 0.01 eV on average (0.3% of their size, and 0.02 eV at most), and 4 vacancies' formation energies by 0.01 eV on average (0.3% of their size, and 0.02 eV at most). The search can miss a lower path or form. Of 53 routes that a test searched again, twice as hard and with other potentials, 4 ended with a saddle or a resting form over 0.1 eV lower, and 2 with one that much higher, by up to 23% of the barrier. Binding energies are less sure in proportion. The denser mesh moved 7 of them by 0.03 eV on average (9% of their size, and 0.06 eV at most), and the larger cells moved 10 by 0.04 eV (10%, and 0.14 eV at most).", "doubts": ["Some of these results are doubtful; see the notes after them."], "host": {"name": "HfB₂", "structure": "AlB₂ type", "space_group": "P6/mmm (191)", "r²SCAN lattice constants, Å": [3.137, 3.137, 3.479], "r²SCAN bulk modulus, GPa": 258, "supercell": "192 sites, at least 12.55 Å from their images", "formation energy, eV per atom": {"r²SCAN": -1.07, "PBEsol": -1.08, "RPBE": -0.98, "optB86b-vdW": -1.04}, "r²SCAN mean Bader charges, e": {"Hf": 1.7, "B": -0.85}, "r²SCAN chemical potentials, in eV from the pure elements'": {"Hf-rich": {"Hf": 0.0, "B": -1.6}, "B-rich": {"Hf": -3.21, "B": 0.0}}}, "values": {"migration barrier, eV": {"r²SCAN": 6.26, "PBEsol": 6.31, "RPBE": 6.03, "optB86b-vdW": 6.15}, "vacancy's formation energy, eV": {"against pure Hf": {"r²SCAN": 4.62, "PBEsol": 5.1, "RPBE": 4.33, "optB86b-vdW": 4.76}, "Hf-rich": {"r²SCAN": 4.62, "PBEsol": 5.1, "RPBE": 4.33, "optB86b-vdW": 4.76}, "B-rich": {"r²SCAN": 1.41, "PBEsol": 1.86, "RPBE": 1.39, "optB86b-vdW": 1.63}}, "activation energy with equilibrium vacancies, eV": {"Hf-rich": {"r²SCAN": 11.28, "PBEsol": 11.8, "RPBE": 10.69, "optB86b-vdW": 11.26}, "B-rich": {"r²SCAN": 8.07, "PBEsol": 8.56, "RPBE": 7.75, "optB86b-vdW": 8.14}}, "binding energy of the lowest pair, eV": {"r²SCAN": -0.4, "PBEsol": -0.39, "RPBE": -0.33, "optB86b-vdW": -0.36}, "activation energy at a fixed concentration of vacancies, eV": {"r²SCAN": 6.66, "PBEsol": 6.7, "RPBE": 6.36, "optB86b-vdW": 6.5}, "r²SCAN binding energy of a pair 5.43 Å apart, eV": -0.4, "the path's highest hop that moves the guest": {"in which": "the guest moves 3.0 Å", "its top over the lowest pair, eV": {"r²SCAN": 3.97, "PBEsol": 4.0, "RPBE": 3.8, "optB86b-vdW": 3.94}}, "directions": "That barrier is for travel within the (0 0 1) plane or any equivalent. A vacancy that goes further than 5.7 Å from the guest wasn't tried, and might open more directions at that barrier.", "migration barrier in all three dimensions (an upper bound), eV": {"r²SCAN": 8.94, "PBEsol": 9.05, "RPBE": 8.47, "optB86b-vdW": 8.84}, "agreement": "r²SCAN, PBEsol, RPBE and optB86b-vdW put the migration barrier from 6.03 to 6.31 eV, a spread of 4% of r²SCAN's value."}, "rates": {"about": "Each is log₁₀ of a rate in s⁻¹, as ν exp(−E/kT) with that functional's energy. ν is 4.1 THz, the frequency in a sine-shaped well of the limiting hop's r²SCAN height, length and mass. That leaves out the entropy and the number of equivalent hops, which can add two or more decades, and an error of 0.1 eV is 0.75 decades at 400 °C.", "one pair's passages over the highest saddle": {"100 °C": {"r²SCAN": -72.0, "PBEsol": -72.6, "RPBE": -68.8, "optB86b-vdW": -70.4}, "400 °C": {"r²SCAN": -34.3, "PBEsol": -34.6, "RPBE": -32.5, "optB86b-vdW": -33.4}, "800 °C": {"r²SCAN": -16.8, "PBEsol": -17.0, "RPBE": -15.7, "optB86b-vdW": -16.3}}}, "the lowest form, in r²SCAN": {"form": "The guest is on a site of Hf, 0.01 Å from its centre. Empty site: Hf (5.4 Å from the guest).", "guest's nearest atoms' distances, Å": {"B": [2.53, 2.53, 2.53, 2.53, 2.54, 2.54, 2.54, 2.54, 2.54, 2.54, 2.55, 2.55], "Hf": [3.14, 3.14, 3.15, 3.15, 3.15, 3.15]}, "guest's Bader charge, e": 1.18, "guest's Bader volume, Å³": 9.8, "guest's moment, μB": 0.0, "relaxation volume, Å³": 1.6, "atoms around the guest (x y z from it, Å)": "B -1.58 0.91 -1.76; B -1.58 0.91 1.76; B 0.00 -1.82 1.76; B 0.00 -1.82 -1.76; B 0.00 1.83 1.76; B 0.00 1.83 -1.76; B 1.58 -0.91 1.76; B 1.58 -0.91 -1.76; B 1.58 0.91 1.76; B 1.58 0.91 -1.76; B -1.59 -0.92 1.77; B -1.59 -0.92 -1.77; Hf -1.56 2.72 0.00; Hf 1.57 -2.71 0.00; Hf 3.15 0.00 0.00; Hf 1.57 2.73 0.00; Hf -1.60 -2.72 0.00; Hf -3.15 -0.03 0.00; Hf 0.01 0.00 3.50; Hf 0.01 0.00 -3.50"}, "the highest saddle, in r²SCAN": {"on a hop in which": "an atom of Hf moves 3.09 Å", "that atom's nearest atoms' distances, Å": {"B": [2.18, 2.19, 2.26, 2.27, 2.81, 2.81, 2.81, 2.81], "Ca": [2.6]}, "guest's nearest atoms' distances, Å": {"B": [2.49, 2.49, 2.5, 2.5, 2.5, 2.5, 2.57, 2.57, 2.57, 2.57, 2.8, 2.8], "Hf": [2.6, 3.05, 3.06, 3.1, 3.1]}, "guest's Bader charge, e": 1.11, "guest's Bader volume, Å³": 9.8, "guest's moment, μB": 0.0, "relaxation volume, Å³": 6.9, "atoms around the guest (x y z from it, Å)": "B 0.00 -1.73 1.78; B 0.00 -1.73 -1.78; B 1.57 -0.80 1.78; B 1.57 -0.80 -1.78; B -1.57 -0.80 1.78; B -1.57 -0.80 -1.78; B -1.55 1.05 1.76; B -1.55 1.05 -1.76; B 1.55 1.05 1.76; B 1.55 1.05 -1.76; Hf 0.00 2.60 0.00; B 0.00 1.89 2.07; B 0.00 1.89 -2.07; Hf -1.57 -2.62 0.00; Hf 1.57 -2.62 0.00; Hf -3.09 0.15 0.00; Hf 3.10 0.15 0.00"}, "path": {"about": "Energies here are r²SCAN's with the quicker settings, over form A, which is the lowest with the final ones. These hops can be repeated without end, and each round advances the guest by 1.57 Å along [0 1 0] on average.", "forms": {"A": {"energy, eV": 0.0, "form": "The guest is on a site of Hf, 0.01 Å from its centre. Empty site: Hf (5.4 Å from the guest)."}, "B": {"energy, eV": 0.2, "form": "The guest is on a site of Hf, 0.07 Å from its centre. Empty site: Hf (3.1 Å from the guest)."}}, "hops": [{"from": "B", "to": "B", "in which": "an atom of Hf moves 3.09 Å", "top, eV": 6.26}, {"from": "B", "to": "B", "in which": "the guest moves 3.0 Å", "top, eV": 3.97}]}, "notes_on_the_results": {"doubts": ["In r²SCAN the guest and a vacancy on the Hf sites still repel by 0.40 eV when 5.43 Å apart. If that comes from the cell's size, that site's solution, binding and activation energies are off by up to as much."]}, "run_times": ["r²SCAN relaxation of the perfect supercell, in our DFT code (192 atoms): 156 s on 16 vCPUs (AMD EPYC).", "r²SCAN single points at the full cutoff, on the fine mesh with a search for lower electronic states, and on the coarse mesh, in our DFT code, 2 runs (191 to 192 atoms): 618 to 820 s each on 32 vCPUs (AMD EPYC, Intel Xeon).", "single points in PBEsol, RPBE, optB86b-vdW, in our DFT code, 2 runs (191 to 192 atoms): 311 to 330 s each on 8 vCPUs (AMD EPYC).", "relaxations of a reference crystal or molecule in each functional, in our DFT code, 8 runs (2 to 36 atoms): 8 to 49 s each on 8 vCPUs (AMD EPYC, Intel Xeon 6975P-C).", "a search for forms and paths with the learned potential PET-OMat-S 1.0, which only proposes structures (191 atoms): 2,626 s on 8 vCPUs (AMD EPYC).", "a stretch of the search for the lowest path, which is many r²SCAN relaxations and elastic bands, in our DFT code (191 atoms): 764 s on one H100.", "r²SCAN single points at the full cutoff, on the fine mesh with a search for lower electronic states, and on the coarse mesh, in our DFT code, 5 runs (191 to 192 atoms): 41 to 53 s each on one H100.", "single points in PBEsol, RPBE, optB86b-vdW, in our DFT code, 2 runs (191 to 192 atoms): 13 to 34 s each on one H100.", "a search for single sites' forms with the learned potential PET-OMat-S 1.0, which only proposes structures, 2 runs (191 to 192 atoms): 106 to 1,089 s each on 4 vCPUs (AMD EPYC).", "r²SCAN relaxations of one site, in our DFT code, 2 runs (191 to 192 atoms): 166 to 245 s each on 8 vCPUs (AMD EPYC, AMD EPYC 9755)."]}